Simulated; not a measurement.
{"material": "amorphous SiO₂/largely crystalline HfO₂ with an oxide layer of 75% Nb and 25% La", "family": "dipole layers between amorphous silica and largely crystalline hafnia", "design": {"dopant": "Nb", "codopant": "La", "share": 25}, "added_cations_1e14_per_cm2": {"La": 1.81, "Nb": 5.44}, "method": "Learned potentials made this structure. NEP89 quenched the two films, and PET-MAD relaxed them, and then, with every mass set to 25 u, melted the middle of the stack at 5000 K, held it at 3200 K for 4.5 ps, cooled it to 1400 K in 9 ps and then to 100 K, and relaxed it. r²SCAN in our DFT code at 500 eV (PAW, Γ point, dipole correction) then relaxed it for up to 12 steps, towards 0.12 eV/Å. Atoms tagged 0 stayed where the potentials put them, and those tagged 2 moved as one body. The undoped stacks' and crystalline oxides' values were calculated beforehand in our DFT code, with the same PAW files. A threshold shift is the vacuum step of a blank, which is the same stack with a layer of HfO₂, less this stack's.", "check_against_measurements": {"summary": "This method missed its check against measured shifts twice. At first, against the stack with no layer, only three of La, Al, Y, Mg and Sc had the right sign, where four were asked. The blank was brought in after that, and Ti, Ta, Sr and three lanthanides were tried, the last with Y standing in for them in the melt. Differences between layers were then 0.32 V off (root mean square), where 0.25 was allowed and predicting no change gives 0.44. Against the blank, ten of the 11 shifts were too negative, and two of the three measured as positive weren't reproduced. The most negative shift was about twice the largest reported for it, and for the four new elements with negative measured shifts, differences were no better than predicting none. So the check supports a large change's direction, and not its size. Most measured doses are unknown, and two values are inferred from abstracts. The other elements, and the gap, thickness and energy, are unchecked.", "properties": {"threshold shift": {"bar": "missed, with differences between layers 0.32 V off, where 0.25 was allowed and predicting no change gives 0.44, and two of three measured positive shifts not reproduced", "least_change_taken_as_resolved": "0.75 V"}}}, "limits": "There is no silicon channel, gate metal or fixed charge, and the layer was put at the interface by hand. The potentials have no explicit long-range electrostatics. PET-MAD's energies favour large dipoles more than r²SCAN's do, so it probably exaggerates differences between layers. The slab's free faces can set its gap. The melt's height is fixed by an assumed volume for each oxide, which the added thickness mostly repeats.", "zero_of_the_shifts": "The blank only adds HfO₂ to HfO₂, which should shift nothing, yet its vacuum step lies 0.26 ± 0.05 V from that of the stack with no layer, for an unknown cause. So the zero of these shifts is unsure by about that much, and those from the blank were mostly more negative than the measured ones. This layer's mean shift is negative from the blank and positive from the stack with no layer, so the calculation doesn't show which way it moves a threshold.", "cells": 127, "threshold_shift_V": {"mean": -0.256, "standard_error": 0.071}, "added_thickness_angstrom": {"mean": 3.275, "standard_error": 0.026}, "slab_gap_r2SCAN_plus_HSE06_opening_eV": {"mean": 4.248, "standard_error": 0.044}, "energy_per_cation_from_crystalline_oxide_eV": {"mean": -0.242, "standard_error": 0.033}, "single_cells_shifts_V": [-0.24, -0.74, -0.06, -0.54, 0.22, 0.4, -0.12, 0.41, 0.62, -0.6, -0.16, -1.31, -1.17, -0.55, -0.46, 0.21, -1.11, -1.09, 1.43, -1.19, 0.22, -0.14, 0.4, 0.41, 0.39, 0.69, -1.26, -0.22, 0.44, -0.14, 0.33, -0.22, -0.32, -0.94, 0.44, -1.47, -1.43, 0.2, 0.42, -0.89, -0.28, 0.04, -1.06, 0.36, -2.43, -0.09, 0.9, 0.3, 0.87, -0.04, -1.03, -0.61, -1.6, -1.49, 0.94, -0.78, -0.75, 0.32, 0.4, 0.4, -0.9, -1.16, -0.36, 1.09, -0.01, -0.29, -0.43, -0.43, 0.65, 0.68, -1.27, 1.34, 1.54, -0.24, -0.35, -0.61, -2.39, -1.64, -0.2, -1.62, 0.53, 0.39, -0.99, -0.83, 0.33, 0.85, -0.29, -0.19, -0.56, -1.4, -0.52, 0.34, 0.15, 0.63, 0.81, -2.6, -1.79, -0.76, -0.66, -0.71, -0.97, -0.52, 0.4, 0.68, 0.12, 0.64, -0.98, 0.03, -1.92, 1.43, -0.17, -0.8, 0.05, 0.1, -0.2, -0.21, -0.58, -0.22, -0.09, -0.26, -0.37, 0.3, -0.35, 0.39, -0.49, 0.04, 0.04], "report": "Means over 127 cells, each ± its standard error. Of its oxygens, 32% also bind Si and 43% Hf. Its depths have a standard deviation of 1.8 Å.\nNb: effective coordination number 4.7, with Nb–O bonds of 1.92 Å. Of its oxygens, 23% also bind Si and 54% Hf. Its depths have a standard deviation of 1.8 Å.\nAgainst the stack with no layer, Si–O–Si bridges change by −0.5 ± 0.2 a cell, and oxygens on just one Si by +1.2 ± 0.3. Against the blank, whose HfO₂ itself opens about two bridges, they change by +1.5 ± 0.2 and −2.9 ± 0.3.\nThickness added to the stack with no layer: +3.28 ± 0.03 Å. The melt was held 3.15 Å taller, by an assumed 43.5 Å³ for each added cation with its oxygen, so this thickness mostly repeats an input.\nGap of the whole slab: 4.25 ± 0.04 eV, against 5.09 in the blank. It is r²SCAN's mean of 3.15 eV, plus the 1.10 eV that HSE06 adds in 4 of the cells.\nIn r²SCAN the highest filled state lies 95% on O, with 33% in the two unmelted outer layers. In r²SCAN the lowest empty state lies 62% on Nb, 32% on O, with 1% in the two unmelted outer layers. A state's shares are as our DFT code divides it among the atoms, and another division would give other shares.\nEnergy to take in a cation from La₂O₃ (space group 164, relaxed in r²SCAN in VASP) and Nb₂O₅ (space group 15, relaxed in r²SCAN in VASP): −0.24 ± 0.03 eV. It includes what the fast quench leaves in the glass.\nr²SCAN's root mean square force on the melted atoms was 0.18 eV/Å before it relaxed them. The largest force left in a cell has a median of 0.10 eV/Å, and is at most 1.07.", "run_times": ["melt and quench of 2 cells with the learned potential PET-MAD, 64 runs (170 atoms): 2,543 to 5,488 s each on 4 vCPUs (AMD EPYC, Intel Xeon).", "r²SCAN relaxation in our DFT code, 128 runs (170 atoms): 110 to 845 s each on 16 vCPUs (AMD EPYC, Intel Xeon).", "HSE06 single point in our DFT code, 4 runs (170 atoms): 463 to 545 s each on 16 vCPUs (AMD EPYC)."]}